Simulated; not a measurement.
{"formula": "C10H10Cl2N6O2Zn", "space_group": "P2_1/m", "property": "orbital make-up of the electronic states", "method": {"name": "r²SCAN+rVV10, with Löwdin's projections of the states", "program": "our DFT code", "known_error": "In our tests on 61 crystals, our DFT code and VASP agreed within 0.05 eV on a centre and 1 point on a share nine times in ten, but another choice of orbitals often changes a share by 10 to 60% of itself, and typically moves a centre by 0.1 eV, or by 0.3 for an early metal's d and 0.7 for a metal's p."}, "notes": ["Our DFT code projects the states on free atoms' orbitals, made orthogonal by Löwdin's method, and our own script averages over energy, so counts and shares are approximate.", "A shell's centre is the mean energy of the middle 80% of its filled states, over all its element's atoms, and its marks are the means around their 10% and 90% points. Its count includes its share of the bonds, so a formally empty shell has one too.", "In our tests against measurement (in arXiv:1505.05245 and arXiv:2007.11150), r²SCAN put the d states of Zn and Cd 1.6 to 3.2 eV too high.", "Energies are from the valence-band top, and states are counted down to −12 eV, or −17 for Zn 3d. A shell may have gaps between its marks, so its centre is a mean and needn't be a level. Weight in a distant band can pull a mark far out, and the centre too.", "The shares of the highest filled and the lowest empty state are means over any states that are degenerate with them. Those within 0.3 eV can differ, since a flatter band nearby can outweigh that state.", "The rest of the states lies in shells that aren't named, such as most elements' outer s, or in no orbital, as between the atoms. Most metals' empty p shells aren't projected on, so their neighbours' counts and shares take in part of that weight.", "The remaining notes are on the crystal's structure and ground state.", "In a crystal of molecules, the gap in r²SCAN+rVV10 was typically 35 to 45% narrower than by G₀W₀ in our tests."], "caution": "Some of these results are doubtful; see the notes after them.", "structure": {"cell": {"a": 5.226, "b": 19.019, "c": 6.815, "beta": 103.72}, "sites": [["Zn", "2e", 0.1436, 0.25, 0.1977], ["C", "4f", 0.218, 0.6041, 0.7167], ["C", "4f", 0.4103, 0.6506, 0.6853], ["C", "4f", 0.3628, 0.1362, 0.9852], ["C", "4f", 0.4459, 0.5888, 0.042], ["C", "4f", 0.4742, 0.5546, 0.2433], ["O", "4f", 0.3145, 0.0598, 0.6281], ["N", "4f", 0.2355, 0.5734, 0.8947], ["N", "4f", 0.2663, 0.5193, 0.2715], ["N", "4f", 0.3832, 0.1668, 0.1644], ["H", "4f", 0.0477, 0.5928, 0.595], ["H", "4f", 0.0989, 0.5159, 0.1617], ["H", "4f", 0.198, 0.1508, 0.8626], ["H", "4f", 0.2789, 0.0079, 0.4038], ["H", "4f", 0.3973, 0.6757, 0.5405], ["Cl", "2e", 0.1397, 0.25, 0.5194], ["Cl", "2e", 0.8164, 0.25, 0.9276]], "relaxed_in": "r²SCAN+rVV10", "starting_structure": "a measured one from the Crystallography Open Database"}, "values": {"filled_shells": {"Zn 3d": {"electrons_per_atom": 10.0, "centre_eV": -4.66, "lower_mark_eV": -5.1, "upper_mark_eV": -2.9}, "C 2p": {"electrons_per_atom": 2.5, "centre_eV": -5.39, "lower_mark_eV": -10.1, "upper_mark_eV": -1.1}, "O 2p": {"electrons_per_atom": 4.7, "centre_eV": -2.59, "lower_mark_eV": -6.3, "upper_mark_eV": -0.3}, "N 2p": {"electrons_per_atom": 3.7, "centre_eV": -4.55, "lower_mark_eV": -9.3, "upper_mark_eV": -0.7}, "H 1s": {"electrons_per_atom": 0.6, "centre_eV": -6.36, "lower_mark_eV": -10.0, "upper_mark_eV": -3.4}, "Cl 3p": {"electrons_per_atom": 5.7, "centre_eV": -0.74, "lower_mark_eV": -2.7, "upper_mark_eV": -0.1}}, "shares_within_0.3_eV_of_the_valence_band_top_percent": {"Cl 3p": 57, "O 2p": 14, "N 2p": 12, "C 2p": 9, "Zn 3d": 3, "H 1s": 1, "the rest": 4}, "shares_within_0.3_eV_of_the_conduction_band_bottom_percent": {"N 2p": 48, "C 2p": 41, "O 2p": 6, "Cl 3p": 1, "the rest": 4}, "shares_of_the_highest_filled_state_percent": {"Cl 3p": 69, "N 2p": 9, "Zn 3d": 6, "O 2p": 6, "C 2p": 5, "H 1s": 1, "the rest": 4}, "shares_of_the_lowest_empty_state_percent": {"N 2p": 49, "C 2p": 40, "O 2p": 6, "Cl 3p": 1, "the rest": 4}}, "ground_state": {"method": "r²SCAN+rVV10", "program": "our DFT code", "energy_above_hull_meV_per_atom": 194, "magnetic_order": "none"}, "notes_on_the_results": {"notes": ["What a shell has below the lowest energy that is counted, as in the 2s bands of N, O and F, is left out, so its count can be short. That limit may run through a band here, so the marks and centres of C 2p may depend on it.", "The remaining notes are on the crystal's structure and ground state.", "Its volume ends 7% smaller than in the measured structure from which it began. The calculation leaves out thermal and zero-point expansion."]}, "run_times": {"this_property": ["Our DFT code, r²SCAN+rVV10 single point with density of states (62 atoms, 60 k-points, 297-point k-mesh for the density of states): 1.9 min on 16 vCPUs (AMD EPYC)."]}}